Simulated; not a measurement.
{"subject": "Segregation of Al in place of Co to the coincidence interface of Si-terminated CoSi2(111) with Ru(0001)", "series": ["Guests in place of Co at the coincidence interface of Si-terminated CoSi2(111) with Ru(0001), in which the guest changes", "Al in place of Co at the interfaces of CoSi2 (fluorite), in which the other material or the faces that meet changes"], "method": "Plane-wave PAW r²SCAN, at a cutoff of 510 eV, with no spin–orbit coupling, zero-point energy or entropy. The periodic cell has 157 sites and one guest for every 0.86 nm² of the interface, 9.9 Å from its images. Its size is fixed, and its second interface, whose atoms are held, is 15.3 Å away across the CoSi2. The learned potential PET-MAD proposed forms at the interface from 30 starts. r²SCAN relaxed 3 of those forms, mostly the likeliest to be lowest. The perfect crystal, in a cell of 96 sites, was searched likewise. Throughout, the perfect crystal included, the guest replaces one Co atom. It may prefer another sort of site, which isn't compared here. A guest beside a vacancy wasn't tried, and a large one may lie lower there. Nor was it tried on the sites of the Ru or inside that, where it may lie lower. Relaxations ran to 0.015 eV/Å, looser than the program's default, on 4 k-points with a Gaussian smearing of 0.25 eV. Each energy is a single point on 27 k-points, at a smearing of 0.15 eV, with a search for lower electronic states, extrapolated to no smearing. In those the program solves a few k-points and interpolates to the rest, which isn't its default, and the search's trials take a coarser mesh. The other cells' meshes are about as dense. The other methods are such single points on r²SCAN's lowest structures, scaled to their own volume of CoSi2: PBEsol (390 eV, lengths × 0.9993) and RPBE (390 eV, lengths × 1.0144). Neighbours are an element's atoms up to 1.25 times as far as its nearest. A Bader charge is left out where the program warned that the basins are ill-defined. A segregation energy is a form's energy less that of the guest's lowest form in the perfect crystal, so a negative one means that the interface binds it. Whether the guest would dissolve or precipitate isn't tested.", "known_errors": "In our tests on 6 cases at interfaces, twice the area moved the lowest segregation energy by 0.04 eV on average (8% of the mean size, and at most 0.11 eV), and the change in the work of separation by 0.07 eV on average (8% of the mean size, and at most 0.18 eV). Harder searches on other potentials found a form over 0.05 eV lower, in the bulk or at the interface, in none of 20 random cases, and on the faces in 4 of 20. None of those tests had a compound wire or SiO2. ", "lab_check": "Too few measurements could be compared to pass or fail our segregation energies at interfaces. Against the only one, a loosely measured enthalpy at Al's interface with Al₂O₃, r²SCAN bound the guest too weakly, by 57% of the measured size.", "clean_interface": {"method": "r²SCAN", "surface_cells_of_wire_and_partner": [7, 13], "angle_between_their_shortest_lattice_vectors_deg": 5.2, "wire_strain_percent": 0, "partner_principal_strains_percent": [2.0, 2.0], "wire_thickness_A": 15.3, "partner_thickness_A": 8.5, "wire_atoms_in_a_full_layer": 21, "wire_atoms_added_at_the_interface": 0, "wires_outer_layers": [{"atoms": 21, "spacing_from_the_partners_first_layer_A": 2.6}], "pairs_across_the_interface": {"Co-Ru": {"shortest_A": 2.7, "within_3.26_A": {"pairs_per_nm2": 17.5, "mean_A": 2.77}}, "Si-Ru": {"shortest_A": 2.28, "within_3.08_A": {"pairs_per_nm2": 29.2, "mean_A": 2.61}}}, "a_layer_of_the_wire": "It has 3 planes, over which its values are means. The outermost plane is 1.89 Å from the partner's first layer.", "work_of_separation_J_m2": 3.85, "work_of_parting_one_layer_within_the_wire_J_m2": 3.13, "found_by": "learned potentials' searches over translations and the number of the wire's formula units, with the lowest forms relaxed in r²SCAN. The orientation and termination were chosen, and the interface was kept sharp."}, "in_the_perfect_crystal": [{"form": "in place of Co", "r²SCAN": {"site_without_the_guest": {"neighbours": "8 Si at a mean 2.30 Å", "Voronoi_volume_A3": 10.6}, "guest_to_neighbours_A": {"Si": [2.48, 2.48, 2.48, 2.48, 2.48, 2.48, 2.48, 2.48]}, "guest_Voronoi_volume_A3": 13.2, "largest_move_of_the_host_A": 0.18, "guest_Bader_charge_e": 1.88}}], "at_the_interface": [{"form": "in place of Co, 1.3 Å from the plane (the roomiest site)", "such_places_per_nm2": 1.17, "r²SCAN": {"site_without_the_guest": {"neighbours": "7 Si at a mean 2.44 Å and 3 Ru at a mean 2.82 Å", "Voronoi_volume_A3": 12.8}, "guest_to_neighbours_A": {"Ru": [2.62, 2.62, 2.63], "Si": [2.65, 2.65, 2.65, 2.7, 2.71, 2.71, 2.95]}, "guest_Voronoi_volume_A3": 15.4, "largest_move_of_the_host_A": 0.3, "segregation_energy_eV": -1.86}}, {"form": "in place of Co, 1.0 Å from the plane (the tightest site)", "such_places_per_nm2": 3.5, "r²SCAN": {"site_without_the_guest": {"neighbours": "7 Si at a mean 2.26 Å and 1 Ru at a mean 2.73 Å", "Voronoi_volume_A3": 10.6}, "guest_off_that_site_A": 1.34, "guest_to_neighbours_A": {"Si": [2.45, 2.51, 2.61, 2.71, 2.78], "Ru": [2.49, 2.52], "Co": [3.01, 3.07]}, "guest_Voronoi_volume_A3": 15.4, "largest_move_of_the_host_A": 1.7, "guest_Bader_charge_e": 1.99, "segregation_energy_eV": -0.8}}, {"form": "in place of Co, 1.4 Å from the plane", "such_places_per_nm2": 3.5, "r²SCAN": {"site_without_the_guest": {"neighbours": "7 Si at a mean 2.35 Å and 3 Ru at a mean 2.77 Å", "Voronoi_volume_A3": 11.2}, "guest_off_that_site_A": 0.32, "guest_to_neighbours_A": {"Si": [2.48, 2.49, 2.51, 2.53, 2.61, 2.84, 2.9], "Ru": [2.52, 2.61, 2.83], "Co": [3.38, 3.51, 3.77, 3.88, 4.11, 4.12, 4.13, 4.13]}, "guest_Voronoi_volume_A3": 13.8, "largest_move_of_the_host_A": 0.46, "guest_Bader_charge_e": 1.93, "segregation_energy_eV": -0.64}}], "lowest_form": {"segregation_energy_eV": {"r²SCAN": -1.86, "PBEsol": -1.96, "RPBE": -1.81}, "agreement": "The methods agree on the sign. In r²SCAN, PBEsol and RPBE the interface binds the guest. They span 0.15 eV, or 8% of the largest."}, "cohesion": {"method": "The cell is parted between its two materials by 13 Å of vacuum, with a dipole correction, and relaxed. The change in the work of separation is the guest's energy on the faces less that in its lowest form at the interface (Rice and Wang's measure), so a positive one strengthens it and a negative one embrittles it. This is ideal brittle parting, with no plasticity, and it matters only as far as the guest gathers there. r²SCAN relaxed 3 of the potential's forms on the faces. The two materials stay joined at the cell's second interface.", "lab_check": "This sort missed its lab check, of the sign of a guest's effect on adhesion. With the guest in the lowest form that counted on either face, r²SCAN (in some cases r²SCAN+rVV10) had the right sign in 12 of 13 cases where it lowers a measured adhesion, and in 6 of 11 where it raises one (3 of 11 before we found values on oxides' faces unsound, and stopped counting them). With the guest kept on the wire's face those were 9 of 13 and 9 of 11. Most of the measurements are loose, and a bare face can be far more reactive than a real one.", "with_the_guest_on_the_face_of_the_wire": {"form": "in place of Co, in the outermost plane of the face of CoSi2", "r²SCAN": {"site_without_the_guest": {"neighbours": "7 Si at a mean 2.29 Å"}, "guest_off_that_site_A": 0.72, "guest_to_neighbours_A": {"Si": [2.44, 2.44, 2.45, 2.66, 2.66, 2.66, 2.95]}, "largest_move_of_the_host_A": 0.32, "guest_Bader_charge_e": 1.66, "change_in_work_function_eV": -0.28, "segregation_energy_eV": -1.79}, "change_in_work_of_separation_eV_per_guest": {"r²SCAN": 0.07, "PBEsol": 0.21, "RPBE": 0.25}, "at_this_coverage": {"r²SCAN": {"J_m2": 0.01, "percent_of_the_clean_work": 0.3}}, "agreement": "The methods agree on the sign. In r²SCAN, PBEsol and RPBE it raises the work of separation of the interface. They span 0.18 eV, or 72% of the largest."}, "with_the_guest_on_the_face_of_the_other_material": {"form": "1.8 Å beyond the outermost plane of the face of Ru, with one Co site left empty on the other face", "r²SCAN": {"site_without_the_guest": {"neighbours": "7 Si at a mean 2.29 Å"}, "guest_to_neighbours_A": {"Ru": [2.46, 2.46, 2.47]}, "largest_move_of_the_host_A": 0.13, "guest_Bader_charge_e": 1.13, "change_in_work_function_eV": -0.24, "segregation_energy_eV": -1.61}, "change_in_work_of_separation_eV_per_guest": {"r²SCAN": 0.26, "PBEsol": 0.36, "RPBE": 0.48}, "at_this_coverage": {"r²SCAN": {"J_m2": 0.05, "percent_of_the_clean_work": 1.3}}, "agreement": "The methods agree on the sign. In r²SCAN, PBEsol and RPBE it raises the work of this parting, which isn't the easiest. They span 0.22 eV, or 46% of the largest."}, "notes_on_the_results": {"doubts": ["The clean CoSi2 parts more easily within itself, so this isn't where the joint would break, and its own atoms may also gain by staying on the other face."]}}, "structure": {"about": "The lowest form at the interface, relaxed in r²SCAN, in Å, from the guest outwards. The interface is normal to z.", "cell": [[9.396, 3.255, 0.0], [-7.517, 6.51, 0.0], [5.638, -1.085, 23.791]], "atoms": "Al 0.00 0.00 0.00; Ru 1.40 -0.61 2.14; Ru -1.23 -0.90 2.14; Ru -0.17 1.52 2.14; Si -0.10 2.64 0.17; Si 2.34 -1.23 0.17; Si -2.24 -1.41 0.17; Si -0.01 -2.25 -1.50; Si -1.94 1.15 -1.50; Si 1.96 1.12 -1.50; Si 0.00 0.00 -2.95; Ru 0.37 -3.15 2.01; Ru -2.91 1.26 2.01; Ru 2.55 1.90 2.01; Co -3.76 0.11 -0.46; Co 1.79 -3.31 -0.46; Co 1.97 3.21 -0.47; Co -1.95 -3.28 -0.89; Co 3.82 -0.04 -0.89; Co -1.87 3.34 -0.89; Co 0.03 -2.13 -3.74; Co -1.86 1.05 -3.74; Co 1.84 1.10 -3.74; Si -0.23 -4.34 0.05; Si -3.64 2.37 0.05; Si 3.87 1.98 0.05; Ru 0.17 -1.64 4.13; Ru -1.51 0.68 4.13; Ru 1.34 0.97 4.13; Ru 4.13 -0.37 1.83; Ru 2.98 -2.92 1.97; Ru -4.02 -1.11 1.97; Ru 1.04 4.05 1.97; Si -3.78 -2.12 -1.61; Si 3.74 -2.21 -1.61; Si 0.05 4.35 -1.61; Si 1.86 -3.27 -2.92; Si -3.76 0.03 -2.93; Si 1.90 3.25 -2.93; Si -1.88 -3.25 -3.12; Si 3.77 0.00 -3.12; Si -1.87 3.27 -3.12; Si -1.86 -1.08 -4.59; Si 1.87 -1.06 -4.59; Si -0.01 2.16 -4.59; Ru -2.63 -1.90 4.05; Ru 2.96 -1.33 4.05; Ru -0.32 3.23 4.05; Si 5.64 -1.08 0.04; Co -3.76 -2.11 -3.83; Co 3.72 -2.19 -3.83; Co 0.05 4.32 -3.83; Ru -1.01 -4.09 4.02; Ru -3.04 2.92 4.02; Ru 4.05 1.17 4.02; Ru 1.76 -3.89 4.06; Ru -4.25 0.43 4.06; Ru -5.64 1.09 1.34; Ru 2.50 3.47 4.06; Si -5.64 1.09 -1.42; Si -3.76 2.14 -4.54; Ru -1.33 -0.97 6.06; Ru 1.51 -0.67 6.06; Ru -0.17 1.65 6.06; Si 0.01 -2.16 -6.07; Si -1.88 1.08 -6.07; Si 1.87 1.09 -6.07; Ru 5.78 -2.74 1.83; Co -5.64 1.09 -3.69; Ru 0.33 -3.22 6.15; Ru -2.95 1.34 6.15; Ru 2.63 1.90 6.15; Ru 5.64 -1.08 3.97; Co -1.87 -1.08 -6.87; Co 1.87 -1.07 -6.87; Co 0.00 2.16 -6.87; Ru 7.00 -0.13 1.83; Si -5.66 -1.06 -4.54; Si 5.64 -1.08 -4.57; Ru 3.05 -2.92 6.17; Ru -4.05 -1.17 6.17; Ru 4.25 -0.42 6.14; Ru 1.01 4.10 6.17; Si -3.75 -2.16 -6.11; Si 3.75 -2.17 -6.11; Si 0.01 4.33 -6.11; Si 0.00 0.00 -7.65; Co -3.77 2.16 -6.82; Ru 0.17 -1.48 8.06; Ru -1.37 0.61 8.06; Ru 1.21 0.89 8.06; Si -5.64 1.09 -6.03; Si -1.87 -3.25 -7.57; Si 3.76 0.02 -7.57; Si -1.89 3.25 -7.57; Ru -5.64 1.09 6.22; Si -3.76 0.01 -7.62; Ru -2.53 -1.89 8.17; Ru 2.91 -1.24 8.17; Ru -0.37 3.15 8.17; Ru 5.76 -2.61 6.14; Co -5.64 -1.06 -6.82; Co 5.64 -1.08 -6.84; Si -7.48 2.19 -4.54; Ru 4.00 1.13 8.21; Ru 6.91 -0.21 6.14; Ru -4.12 0.39 8.33; Ru 1.73 -3.76 8.33; Ru 2.40 3.38 8.33; Si -1.88 -1.04 -9.15; Si 1.85 -1.11 -9.15; Si 0.04 2.15 -9.15; Co 0.00 0.00 -9.97; Si -5.64 3.26 -7.62; Ru 4.54 -3.61 8.21; Si -3.79 2.17 -9.11; Co -7.50 2.17 -6.82; Si 0.05 -2.39 10.15; Si -2.09 1.16 10.15; Si 2.05 1.24 10.15; Co 0.00 0.00 10.45; Ru 5.64 -1.08 8.79; Co -1.83 -3.23 -9.84; Co 3.72 0.03 -9.84; Co -1.88 3.21 -9.85; Co -3.77 0.05 -9.95; Si -7.51 0.01 -7.62; Si -5.62 -1.06 -9.11; Si 5.64 -1.08 -9.11; Si -1.88 1.07 -10.75; Si 0.02 -2.15 -10.75; Si 1.86 1.10 -10.75; Si 3.65 -2.35 10.12; Co 3.78 -0.10 10.61; Si -3.76 -2.17 -10.55; Si 5.54 1.28 10.12; Si -5.64 1.09 10.13; Co 1.85 -3.30 11.01; Co -3.79 0.06 11.01; Co 1.94 3.26 11.01; Ru 8.38 -0.77 8.21; Si -1.85 -1.07 11.57; Si 1.86 -1.06 11.57; Si 0.00 2.14 11.57; Co -5.67 3.22 -9.95; Si -7.50 2.14 -9.11; Si -3.76 4.34 -10.55; Si -5.64 1.09 -10.80; Co -7.47 -0.01 -9.95; Co 5.71 -3.18 10.61; Si 3.79 2.13 11.71; Si 7.74 -2.17 10.12; Si 5.64 -1.08 11.58; Co 7.42 0.03 10.61; Si 3.78 -4.29 11.71; Si -9.39 1.09 -10.55; Si 9.35 -1.09 11.71"}, "run_times": ["relaxations with the learned potential PET-MAD, which propose the guest's sites, 3 runs (96 to 157 atoms): 104 to 420 s each on 16 vCPUs (AMD EPYC).", "r²SCAN relaxation, 10 runs (96 to 157 atoms): 70 to 658 s each on 8 vCPUs (AMD EPYC, Intel Xeon).", "r²SCAN single point, with a search for lower electronic states, in the DFT code, 2 runs (96 atoms): 477 to 515 s each on 8 vCPUs (AMD EPYC).", "PBEsol stresses of the perfect crystal, for its lattice, in the DFT code (3 atoms): 6 s on 16 vCPUs (AMD EPYC).", "PBEsol single point, with a search for lower electronic states, in the DFT code, 2 runs (96 atoms): 176 to 235 s each on 8 vCPUs (AMD EPYC).", "RPBE stresses of the perfect crystal, for its lattice, in the DFT code (3 atoms): 6 s on 16 vCPUs (AMD EPYC).", "RPBE single point, with a search for lower electronic states, in the DFT code, 2 runs (96 atoms): 163 to 281 s each on 8 vCPUs (AMD EPYC).", "r²SCAN single point, with a search for lower electronic states, in the DFT code, 3 runs (157 atoms): 1,094 to 1,864 s each on 16 vCPUs (AMD EPYC, Intel Xeon).", "r²SCAN single point, with a search for lower electronic states, in the DFT code, 4 runs (157 atoms): 57 to 96 s each on one H100.", "PBEsol single point, with a search for lower electronic states, in the DFT code, 3 runs (157 atoms): 27 to 32 s each on one H100.", "PBEsol single point, with a search for lower electronic states, in the DFT code (157 atoms): 26 s on one H200.", "RPBE single point, with a search for lower electronic states, in the DFT code, 3 runs (157 atoms): 28 to 39 s each on one H100.", "RPBE single point, with a search for lower electronic states, in the DFT code (157 atoms): 28 s on one H200.", "r²SCAN relaxation (157 atoms): 15 s on one H200.", "r²SCAN relaxation, 4 runs (157 atoms): 17 to 24 s each on one H100.", "PBEsol single point, with a search for lower electronic states, in the DFT code (157 atoms): 888 s on 16 vCPUs (Intel Xeon).", "RPBE single point, with a search for lower electronic states, in the DFT code (157 atoms): 1,054 s on 16 vCPUs (Intel Xeon)."]}